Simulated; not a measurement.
{"material": "amorphous Ti₀.₉Sc₀.₁O₁.₉₅ on 4H-SiC", "family": "amorphous insulators on GaN and silicon carbide", "design": {"channel": "4H-SiC", "host": "Ti", "guest": "Sc", "share": 0.1, "nitrogen": 0}, "what": "one cell of amorphous Ti₀.₉Sc₀.₁O₁.₉₅", "formula": "Sc4Ti32O70", "method": "Quenched from the melt with the learned potential PET-MAD, which also gave the vibrations, and relaxed with its cell in r²SCAN (our DFT code). The gap with vibrations is from one snapshot, so its difference from the gap at rest is noisy. A gap is at Γ. It passes over one filled level for every 20 anions, and up to as many empty ones that are spread over fewer than ten atoms. Our DFT code is version 0.2.0, and VASP is version 6.6.1, in our patched build r10. PET-MAD gives forces in two ways, as the gradient of its energy and by a quicker direct prediction, which needn't agree with it. This cell was quenched with the gradient, and the glasses in the method's own check against measurements with the direct forces. The optical permittivity is from r²SCAN in VASP.", "check_against_measurements": {"summary": "Barriers for holes were compared with 18 photoemission values from three groups, mostly of simple oxides on GaN. A change of insulator within one group's values was 0.63 eV off, against 1.03 eV for predicting no change, but among the metal oxides alone it was hardly better than predicting no change. Barriers for electrons failed the same check (1.6 eV off, no better than no change), and oxynitrides, the interface's own dipole and the other properties are unchecked.", "properties": {"barrier for holes": {"bar": "missed, with an error in a change of 0.63 eV, where 0.5 was allowed and predicting no change gives 1.03", "least_change_taken_as_resolved": "0.65 eV"}}, "failed": {"barrier for electrons": "an error in a change of 1.63 eV, against a bar of 0.50 and 1.60 for predicting no change"}}, "known_limit": "Against 12 measured cases on GaN and SiC, ten of this method's conduction edges were within about 0.8 eV, as often high as low. MgO's was about 3 eV too low, and that of an oxide of Al and Ti 1.5 eV too high. So a change in the barrier for electrons between insulators was no better than predicting none.", "caveats": ["By our own rule, a cell is partly crystallised if its cations' strongest Bragg peak is over half a perfect crystal's. Glassy ones have 0.15 to 0.4 of it, and some lie between.", "The hybrid's gaps of these glasses can miss those of real films by about 2 eV either way. Silica's is 9.9 eV against a measured 8.9 (Afanas'ev and Stesmans, 2000), and MgO's barriers on GaN are 2.3 eV for holes and 0.1 for electrons, against a measured 1.2 and 2.8 (Supardan and colleagues, 2019)."], "quench_ps": 14.7, "partly_crystallised": false, "density_g_cm3": 3.361, "optical_permittivity_zz": 4.636, "gap_ev": {"r2scan": 3.325, "hse06": 4.53, "dielectric_dependent_pbe0": 4.966, "dielectric_dependent_pbe0_with_vibrations": 4.701}, "cations": {"Sc": {"anions_around": 5.75, "median_bond_angstrom": 2.118}, "Ti": {"anions_around": 5.25, "median_bond_angstrom": 1.91}}, "largest_force_left_ev_angstrom": 0.049, "structure_from_learned_potential": {"lattice_angstrom": [[11.239, 0.0, 0.0], [0.0, 11.239, 0.0], [0.0, 0.0, 11.239]], "sites_fractional": [["Ti", 0.9432, 0.6142, 0.4371], ["O", 0.7334, 0.7857, 0.7431], ["O", 0.8273, 0.705, 0.5192], ["Ti", 0.0418, 0.6233, 0.766], ["O", 0.088, 0.2278, 0.1572], ["O", 0.5529, 0.0666, 0.0718], ["O", 0.2247, 0.4129, 0.0792], ["Ti", 0.1782, 0.3722, 0.725], ["O", 0.4445, 0.472, 0.1832], ["O", 0.4542, 0.1219, 0.5215], ["O", 0.957, 0.0037, 0.0413], ["O", 0.1511, 0.7237, 0.6718], ["O", 0.8319, 0.7973, 0.9926], ["O", 0.0684, 0.7103, 0.3976], ["Ti", 0.5482, 0.0494, 0.8864], ["Sc", 0.8651, 0.3362, 0.623], ["Ti", 0.4565, 0.7891, 0.9734], ["O", 0.1399, 0.1772, 0.8847], ["Ti", 0.4938, 0.7678, 0.5162], ["Ti", 0.2986, 0.7953, 0.6991], ["O", 0.8746, 0.594, 0.7612], ["Ti", 0.4602, 0.3144, 0.8285], ["Ti", 0.4204, 0.0462, 0.6587], ["O", 0.0418, 0.314, 0.6308], ["O", 0.6203, 0.2499, 0.3431], ["O", 0.464, 0.7722, 0.363], ["O", 0.3984, 0.97, 0.9445], ["Ti", 0.3996, 0.023, 0.1165], ["O", 0.6379, 0.8432, 0.507], ["O", 0.2892, 0.6561, 0.1271], ["O", 0.7289, 0.0406, 0.8888], ["O", 0.3545, 0.6843, 0.5821], ["Ti", 0.8163, 0.4697, 0.1793], ["Ti", 0.7548, 0.8747, 0.8741], ["O", 0.5087, 0.3808, 0.6931], ["Ti", 0.7682, 0.1953, 0.3467], ["O", 0.7427, 0.4768, 0.5855], ["O", 0.686, 0.8621, 0.1818], ["O", 0.1499, 0.4599, 0.2956], ["Ti", 0.7602, 0.653, 0.6565], ["Sc", 0.2028, 0.6123, 0.5105], ["O", 0.868, 0.2576, 0.9664], ["Sc", 0.9174, 0.1609, 0.1047], ["Ti", 0.3893, 0.1294, 0.3722], ["Ti", 0.139, 0.1247, 0.2893], ["Ti", 0.0524, 0.8417, 0.2864], ["O", 0.5095, 0.4143, 0.9476], ["Ti", 0.2176, 0.2768, 0.9949], ["O", 0.2315, 0.1082, 0.4345], ["O", 0.8259, 0.2386, 0.4855], ["Ti", 0.011, 0.8745, 0.9706], ["Ti", 0.5236, 0.3786, 0.3044], ["Ti", 0.7767, 0.8881, 0.4483], ["O", 0.2951, 0.35, 0.8562], ["Ti", 0.933, 0.021, 0.6874], ["O", 0.2315, 0.4827, 0.6352], ["O", 0.0435, 0.7116, 0.8907], ["O", 0.7249, 0.0258, 0.372], ["O", 0.4874, 0.0301, 0.2776], ["O", 0.9555, 0.4423, 0.0995], ["O", 0.5864, 0.6382, 0.6183], ["O", 0.8503, 0.1592, 0.7145], ["O", 0.4086, 0.8888, 0.5912], ["O", 0.3684, 0.7522, 0.8373], ["O", 0.3901, 0.2806, 0.3211], ["O", 0.4065, 0.1456, 0.8035], ["O", 0.0178, 0.5529, 0.558], ["O", 0.008, 0.7949, 0.1386], ["O", 0.0693, 0.2513, 0.3849], ["Ti", 0.2816, 0.5137, 0.1959], ["O", 0.2966, 0.6149, 0.3466], ["O", 0.7929, 0.6339, 0.1994], ["O", 0.7447, 0.4948, 0.0145], ["O", 0.0709, 0.0646, 0.6233], ["O", 0.5256, 0.47, 0.4353], ["O", 0.2738, 0.9703, 0.7335], ["O", 0.5321, 0.6549, 0.024], ["O", 0.5923, 0.8674, 0.9253], ["O", 0.0634, 0.4657, 0.8255], ["O", 0.2151, 0.8516, 0.2913], ["O", 0.4082, 0.8544, 0.1273], ["O", 0.9274, 0.9218, 0.8185], ["O", 0.0311, 0.0095, 0.2937], ["O", 0.1623, 0.9326, 0.946], ["Ti", 0.8266, 0.7802, 0.1626], ["Ti", 0.3348, 0.7517, 0.2591], ["O", 0.2833, 0.08, 0.225], ["O", 0.8628, 0.2924, 0.2418], ["O", 0.9148, 0.4878, 0.3313], ["O", 0.6, 0.2169, 0.8726], ["Ti", 0.7664, 0.21, 0.8504], ["O", 0.6527, 0.4269, 0.2004], ["Ti", 0.031, 0.3663, 0.2638], ["Ti", 0.6436, 0.0115, 0.2114], ["Ti", 0.2501, 0.0498, 0.8799], ["Sc", 0.8889, 0.4439, 0.9187], ["O", 0.3185, 0.157, 0.0224], ["O", 0.2509, 0.2391, 0.6395], ["O", 0.558, 0.0038, 0.7293], ["O", 0.7631, 0.11, 0.1754], ["Ti", 0.1315, 0.1947, 0.5489], ["O", 0.7897, 0.3616, 0.7876], ["O", 0.8643, 0.9468, 0.5655], ["Ti", 0.5773, 0.5025, 0.0588], ["Ti", 0.5819, 0.4797, 0.5842], ["O", 0.8776, 0.8258, 0.3231]]}, "structure_after_r2scan": {"lattice_angstrom": [[11.338, 0.24, 0.062], [0.24, 11.123, 0.099], [0.062, 0.099, 11.098]], "sites_fractional": [["Ti", 0.9495, 0.6181, 0.4263], ["O", 0.742, 0.7822, 0.7366], ["O", 0.8263, 0.7015, 0.5101], ["Ti", 0.0559, 0.606, 0.7618], ["O", 0.0917, 0.2247, 0.1491], ["O", 0.5528, 0.0656, 0.0637], ["O", 0.221, 0.4119, 0.0918], ["Ti", 0.1713, 0.3623, 0.74], ["O", 0.442, 0.4759, 0.1898], ["O", 0.4573, 0.1262, 0.5204], ["O", 0.9424, 0.9889, 0.0358], ["O", 0.1509, 0.7363, 0.6608], ["O", 0.841, 0.7791, 0.9854], ["O", 0.0732, 0.7157, 0.3939], ["Ti", 0.5508, 0.0462, 0.8797], ["Sc", 0.8613, 0.329, 0.6269], ["Ti", 0.4561, 0.7911, 0.9672], ["O", 0.1428, 0.1904, 0.8748], ["Ti", 0.4937, 0.7673, 0.5134], ["Ti", 0.2965, 0.7976, 0.6927], ["O", 0.8869, 0.5841, 0.7552], ["Ti", 0.4583, 0.3151, 0.8373], ["Ti", 0.4194, 0.0466, 0.6562], ["O", 0.0376, 0.3163, 0.6348], ["O", 0.6169, 0.2538, 0.3529], ["O", 0.4631, 0.766, 0.3583], ["O", 0.3997, 0.9701, 0.9412], ["Ti", 0.4025, 0.023, 0.1154], ["O", 0.6341, 0.8437, 0.4966], ["O", 0.282, 0.6591, 0.1296], ["O", 0.7293, 0.0313, 0.8818], ["O", 0.3584, 0.6797, 0.5834], ["Ti", 0.8109, 0.4688, 0.1849], ["Ti", 0.7572, 0.8647, 0.8717], ["O", 0.5021, 0.3937, 0.7041], ["Ti", 0.767, 0.1976, 0.3477], ["O", 0.7398, 0.4741, 0.5904], ["O", 0.6955, 0.8692, 0.1724], ["O", 0.1422, 0.4697, 0.3041], ["Ti", 0.7686, 0.6455, 0.6532], ["Sc", 0.2009, 0.619, 0.5164], ["O", 0.8724, 0.2477, 0.9716], ["Sc", 0.9241, 0.1461, 0.1139], ["Ti", 0.3895, 0.1349, 0.3724], ["Ti", 0.1414, 0.1241, 0.2895], ["Ti", 0.0524, 0.8461, 0.2794], ["O", 0.5102, 0.4019, 0.9635], ["Ti", 0.2087, 0.2796, 0.002], ["O", 0.2348, 0.1062, 0.4364], ["O", 0.828, 0.2331, 0.4866], ["Ti", 0.0165, 0.8666, 0.9612], ["Ti", 0.5189, 0.3857, 0.3175], ["Ti", 0.7751, 0.8857, 0.4454], ["O", 0.2951, 0.3537, 0.8639], ["Ti", 0.9352, 0.0154, 0.6803], ["O", 0.1999, 0.5054, 0.6758], ["O", 0.0596, 0.7006, 0.8827], ["O", 0.7274, 0.0283, 0.368], ["O", 0.4916, 0.0352, 0.2749], ["O", 0.9568, 0.442, 0.1015], ["O", 0.5908, 0.6456, 0.6258], ["O", 0.8538, 0.1557, 0.7184], ["O", 0.4007, 0.8906, 0.58], ["O", 0.3682, 0.7555, 0.8339], ["O", 0.3852, 0.2908, 0.3294], ["O", 0.4089, 0.1477, 0.8005], ["O", 0.0215, 0.5583, 0.5515], ["O", 0.016, 0.7872, 0.1347], ["O", 0.0738, 0.2531, 0.3811], ["Ti", 0.2771, 0.5172, 0.2048], ["O", 0.2955, 0.6151, 0.3508], ["O", 0.7963, 0.6361, 0.2043], ["O", 0.742, 0.4891, 0.0235], ["O", 0.069, 0.0658, 0.6142], ["O", 0.5175, 0.4805, 0.4473], ["O", 0.2745, 0.9775, 0.7309], ["O", 0.5268, 0.6502, 0.0237], ["O", 0.5959, 0.8596, 0.9229], ["O", 0.0564, 0.446, 0.8445], ["O", 0.2138, 0.8605, 0.2909], ["O", 0.4081, 0.8536, 0.1267], ["O", 0.9341, 0.9127, 0.8115], ["O", 0.0249, 0.0201, 0.274], ["O", 0.159, 0.9389, 0.9441], ["Ti", 0.834, 0.7794, 0.1564], ["Ti", 0.3325, 0.7537, 0.2587], ["O", 0.2885, 0.0857, 0.2255], ["O", 0.8671, 0.2913, 0.2437], ["O", 0.9154, 0.4849, 0.3319], ["O", 0.6015, 0.2112, 0.8653], ["Ti", 0.7691, 0.2039, 0.8574], ["O", 0.6513, 0.438, 0.2181], ["Ti", 0.034, 0.3761, 0.2504], ["Ti", 0.646, 0.019, 0.2048], ["Ti", 0.2505, 0.0535, 0.8774], ["Sc", 0.8875, 0.4347, 0.922], ["O", 0.3136, 0.1563, 0.0204], ["O", 0.2492, 0.2488, 0.6344], ["O", 0.5544, 0.9917, 0.7238], ["O", 0.7576, 0.123, 0.1703], ["Ti", 0.1294, 0.2008, 0.5459], ["O", 0.7849, 0.3577, 0.7945], ["O", 0.8615, 0.9439, 0.5622], ["Ti", 0.5738, 0.4993, 0.0671], ["Ti", 0.5794, 0.4876, 0.5946], ["O", 0.8828, 0.8299, 0.3175]]}, "run_times": ["r²SCAN and HSE06 on the channel's crystal in our DFT code (8 atoms): 8 s on 16 vCPUs (Intel Xeon).", "melt and quench of the insulator on the channel with PET-MAD, 10 runs (283 atoms): 790 to 1,764 s each on 16 vCPUs (AMD EPYC, Intel Xeon).", "r²SCAN relaxation of the stack in our DFT code, 10 runs (379 atoms): 223 to 620 s each on 16 vCPUs (AMD EPYC, Intel Xeon).", "melt, quench and vibrations of the glass with PET-MAD, on its energy's gradient, 6 runs (106 atoms): 3,785 to 3,989 s each on 4 vCPUs (AMD EPYC).", "r²SCAN relaxation of the glass in our DFT code, 6 runs (106 atoms): 157 to 917 s each on 16 vCPUs (AMD EPYC, Intel Xeon).", "levels of the glass in our DFT code, once with HSE06 and twice with dielectric-dependent PBE0, 6 runs (106 atoms): 268 to 999 s each on 16 vCPUs (AMD EPYC, Intel Xeon)."]}